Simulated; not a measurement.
{"material": "amorphous Sn₀.₇Ta₀.₃O₂.₁₅ on GaN", "family": "amorphous insulators on GaN and silicon carbide", "design": {"channel": "GaN", "host": "Sn", "guest": "Ta", "share": 0.3, "nitrogen": 0}, "what": "one periodic stack of amorphous Sn₀.₇Ta₀.₃O₂.₁₅ and GaN(0001), with two interfaces", "formula": "Ga120Sn24Ta10H18N120O82", "method": "Quenched from the melt with the learned potential PET-MAD, and partly relaxed in r²SCAN with the channel's inner planes held. The barriers use this stack's line-up, HSE06 edges for the channel, and dielectric-dependent PBE0 edges for the vibrating glass. The channel is two mirrored halves, whose backs are capped with hydrogen and face each other across a gap.", "check_against_measurements": {"summary": "Barriers for holes were compared with 18 photoemission values from three groups, mostly of simple oxides on GaN. A change of insulator within one group's values was 0.63 eV off, against 1.03 eV for predicting no change, but among the metal oxides alone it was hardly better than predicting no change. Barriers for electrons failed the same check (1.6 eV off, no better than no change), and oxynitrides, the interface's own dipole and the other properties are unchecked.", "properties": {"barrier for holes": {"bar": "missed, with an error in a change of 0.63 eV, where 0.5 was allowed and predicting no change gives 1.03", "least_change_taken_as_resolved": "0.65 eV"}}, "failed": {"barrier for electrons": "an error in a change of 1.63 eV, against a bar of 0.50 and 1.60 for predicting no change"}}, "known_limit": "Against 12 measured cases on GaN and SiC, ten of this method's conduction edges were within about 0.8 eV, as often high as low. MgO's was about 3 eV too low, and that of an oxide of Al and Ti 1.5 eV too high. So a change in the barrier for electrons between insulators was no better than predicting none.", "caveats": ["By our own rule, a cell is partly crystallised if its cations' strongest Bragg peak is over half a perfect crystal's. Glassy ones have 0.15 to 0.4 of it, and some lie between.", "The hybrid's gaps of these glasses can miss those of real films by about 2 eV either way. Silica's is 9.9 eV against a measured 8.9 (Afanas'ev and Stesmans, 2000), and MgO's barriers on GaN are 2.3 eV for holes and 0.1 for electrons, against a measured 1.2 and 2.8 (Supardan and colleagues, 2019)."], "quench_ps": 13.8, "partly_crystallised": false, "strongest_bragg_peak_of_the_cations": 0.341, "barriers_ev": {"electrons": -0.056, "holes": 1.033}, "r2scan_gap_at_one_k_point_ev": 1.902, "largest_force_left_ev_angstrom": 0.053, "structure_from_learned_potential": {"lattice_angstrom": [[9.567, 5.524, 0.0], [-9.567, 5.524, 0.0], [0.0, 0.0, 46.448]], "sites_fractional": [["Ga", 0.9987, 0.5043, 0.6044], ["Ga", 0.1694, 0.8368, 0.6024], ["Ga", 0.9973, 0.0013, 0.6057], ["Ga", 0.1645, 0.3353, 0.6052], ["Ga", 0.3319, 0.6692, 0.6053], ["Ga", 0.3311, 0.1689, 0.6044], ["Ga", 0.4982, 0.5018, 0.6033], ["Ga", 0.6686, 0.8349, 0.6027], ["Ga", 0.5004, 0.0039, 0.6037], ["Ga", 0.6698, 0.3345, 0.6033], ["Ga", 0.8309, 0.6666, 0.6019], ["Ga", 0.8295, 0.1622, 0.6038], ["N", 0.1677, 0.6676, 0.59], ["N", 0.335, 0.0063, 0.5896], ["N", 0.1652, 0.1683, 0.5909], ["N", 0.3308, 0.5028, 0.5903], ["N", 0.499, 0.835, 0.591], ["N", 0.5005, 0.3347, 0.5912], ["N", 0.6632, 0.6664, 0.5891], ["N", 0.8332, 0.9996, 0.5892], ["N", 0.6668, 0.1677, 0.5894], ["N", 0.8334, 0.5005, 0.5889], ["N", 0.0003, 0.8352, 0.5907], ["N", 0.9965, 0.334, 0.5917], ["Ga", 0.167, 0.6663, 0.5482], ["Ga", 0.334, 0.0014, 0.548], ["Ga", 0.1662, 0.1668, 0.5488], ["Ga", 0.3326, 0.5005, 0.5485], ["Ga", 0.4995, 0.8332, 0.5486], ["Ga", 0.5001, 0.3333, 0.5486], ["Ga", 0.6659, 0.6664, 0.5477], ["Ga", 0.8338, 0.0001, 0.5479], ["Ga", 0.6669, 0.1668, 0.548], ["Ga", 0.8336, 0.4997, 0.5477], ["Ga", 0.0001, 0.8342, 0.5484], ["Ga", 0.9996, 0.3335, 0.549], ["N", 0.0, 0.5, 0.5344], ["N", 0.1667, 0.8333, 0.5344], ["N", 0.0, 0.0, 0.5344], ["N", 0.1667, 0.3333, 0.5344], ["N", 0.3333, 0.6667, 0.5344], ["N", 0.3333, 0.1667, 0.5344], ["N", 0.5, 0.5, 0.5344], ["N", 0.6667, 0.8333, 0.5344], ["N", 0.5, 0.0, 0.5344], ["N", 0.6667, 0.3333, 0.5344], ["N", 0.8333, 0.6667, 0.5344], ["N", 0.8333, 0.1667, 0.5344], ["Ga", 0.0, 0.5, 0.4922], ["Ga", 0.1667, 0.8333, 0.4922], ["Ga", 0.0, 0.0, 0.4922], ["Ga", 0.1667, 0.3333, 0.4922], ["Ga", 0.3333, 0.6667, 0.4922], ["Ga", 0.3333, 0.1667, 0.4922], ["Ga", 0.5, 0.5, 0.4922], ["Ga", 0.6667, 0.8333, 0.4922], ["Ga", 0.5, 0.0, 0.4922], ["Ga", 0.6667, 0.3333, 0.4922], ["Ga", 0.8333, 0.6667, 0.4922], ["Ga", 0.8333, 0.1667, 0.4922], ["N", 0.1667, 0.6667, 0.4785], ["N", 0.3333, 1.0, 0.4785], ["N", 0.1667, 0.1667, 0.4785], ["N", 0.3333, 0.5, 0.4785], ["N", 0.5, 0.8333, 0.4785], ["N", 0.5, 0.3333, 0.4785], ["N", 0.6667, 0.6667, 0.4785], ["N", 0.8333, 1.0, 0.4785], ["N", 0.6667, 0.1667, 0.4785], ["N", 0.8333, 0.5, 0.4785], ["N", 0.0, 0.8333, 0.4785], ["N", 1.0, 0.3333, 0.4785], ["Ga", 0.1667, 0.6667, 0.4363], ["Ga", 0.3333, 1.0, 0.4363], ["Ga", 0.1667, 0.1667, 0.4363], ["Ga", 0.3333, 0.5, 0.4363], ["Ga", 0.5, 0.8333, 0.4363], ["Ga", 0.5, 0.3333, 0.4363], ["Ga", 0.6667, 0.6667, 0.4363], ["Ga", 0.8333, 1.0, 0.4363], ["Ga", 0.6667, 0.1667, 0.4363], ["Ga", 0.8333, 0.5, 0.4363], ["Ga", 0.0, 0.8333, 0.4363], ["Ga", 1.0, 0.3333, 0.4363], ["N", 0.0, 0.5, 0.4225], ["N", 0.1667, 0.8333, 0.4225], ["N", 0.0, 0.0, 0.4225], ["N", 0.1667, 0.3333, 0.4225], ["N", 0.3333, 0.6667, 0.4225], ["N", 0.3333, 0.1667, 0.4225], ["N", 0.5, 0.5, 0.4225], ["N", 0.6667, 0.8333, 0.4225], ["N", 0.5, 0.0, 0.4225], ["N", 0.6667, 0.3333, 0.4225], ["N", 0.8333, 0.6667, 0.4225], ["N", 0.8333, 0.1667, 0.4225], ["Ga", 0.0, 0.5, 0.3804], ["Ga", 0.1667, 0.8333, 0.3804], ["Ga", 0.0, 0.0, 0.3804], ["Ga", 0.1667, 0.3333, 0.3804], ["Ga", 0.3333, 0.6667, 0.3804], ["Ga", 0.3333, 0.1667, 0.3804], ["Ga", 0.5, 0.5, 0.3804], ["Ga", 0.6667, 0.8333, 0.3804], ["Ga", 0.5, 0.0, 0.3804], ["Ga", 0.6667, 0.3333, 0.3804], ["Ga", 0.8333, 0.6667, 0.3804], ["Ga", 0.8333, 0.1667, 0.3804], ["N", 0.1667, 0.6667, 0.3666], ["N", 0.3333, 1.0, 0.3666], ["N", 0.1667, 0.1667, 0.3666], ["N", 0.3333, 0.5, 0.3666], ["N", 0.5, 0.8333, 0.3666], ["N", 0.5, 0.3333, 0.3666], ["N", 0.6667, 0.6667, 0.3666], ["N", 0.8333, 1.0, 0.3666], ["N", 0.6667, 0.1667, 0.3666], ["N", 0.8333, 0.5, 0.3666], ["N", 0.0, 0.8333, 0.3666], ["N", 1.0, 0.3333, 0.3666], ["H", 0.3333, 1.0, 0.3447], ["H", 0.1667, 0.1667, 0.3447], ["H", 0.3333, 0.5, 0.3447], ["H", 0.5, 0.8333, 0.3447], ["H", 0.6667, 0.6667, 0.3447], ["H", 0.6667, 0.1667, 0.3447], ["H", 0.8333, 0.5, 0.3447], ["H", 0.0, 0.8333, 0.3447], ["H", 1.0, 0.3333, 0.3447], ["Ga", 0.0004, 0.499, 0.0], ["Ga", 0.1693, 0.8389, 0.0005], ["Ga", 0.9989, 0.9989, 0.0007], ["Ga", 0.168, 0.3359, 0.0004], ["Ga", 0.3369, 0.6673, 0.9993], ["Ga", 0.3375, 0.1695, 1.0], ["Ga", 0.4991, 0.4991, 1.0], ["Ga", 0.6656, 0.8329, 0.0006], ["Ga", 0.4996, 0.9993, 1.0], ["Ga", 0.668, 0.3372, 0.9996], ["Ga", 0.8366, 0.6675, 0.9996], ["Ga", 0.8368, 0.1689, 0.0008], ["N", 0.1689, 0.6687, 0.0122], ["N", 0.3361, 0.0029, 0.0146], ["N", 0.1677, 0.1675, 0.0129], ["N", 0.3344, 0.5015, 0.0144], ["N", 0.4998, 0.8336, 0.0143], ["N", 0.5019, 0.3354, 0.0145], ["N", 0.668, 0.6659, 0.013], ["N", 0.8326, 1.0, 0.0144], ["N", 0.6677, 0.1684, 0.0126], ["N", 0.8356, 0.5016, 0.0141], ["N", 0.0005, 0.8336, 0.0145], ["N", 0.0019, 0.3347, 0.0148], ["Ga", 0.1672, 0.6669, 0.0551], ["Ga", 0.3339, 0.0006, 0.056], ["Ga", 0.1671, 0.1669, 0.0554], ["Ga", 0.3337, 0.5004, 0.0559], ["Ga", 0.4998, 0.8333, 0.0559], ["Ga", 0.5004, 0.3337, 0.0559], ["Ga", 0.6669, 0.6663, 0.0554], ["Ga", 0.8332, 0.9999, 0.056], ["Ga", 0.6667, 0.167, 0.0553], ["Ga", 0.8336, 0.5002, 0.0557], ["Ga", 0.9999, 0.8331, 0.056], ["Ga", 0.0004, 0.3337, 0.0562], ["N", 0.0, 0.5, 0.0697], ["N", 0.1667, 0.8333, 0.0697], ["N", 0.0, 0.0, 0.0697], ["N", 0.1667, 0.3333, 0.0697], ["N", 0.3333, 0.6667, 0.0697], ["N", 0.3333, 0.1667, 0.0697], ["N", 0.5, 0.5, 0.0697], ["N", 0.6667, 0.8333, 0.0697], ["N", 0.5, 0.0, 0.0697], ["N", 0.6667, 0.3333, 0.0697], ["N", 0.8333, 0.6667, 0.0697], ["N", 0.8333, 0.1667, 0.0697], ["Ga", 0.0, 0.5, 0.1118], ["Ga", 0.1667, 0.8333, 0.1118], ["Ga", 0.0, 0.0, 0.1118], ["Ga", 0.1667, 0.3333, 0.1118], ["Ga", 0.3333, 0.6667, 0.1118], ["Ga", 0.3333, 0.1667, 0.1118], ["Ga", 0.5, 0.5, 0.1118], ["Ga", 0.6667, 0.8333, 0.1118], ["Ga", 0.5, 0.0, 0.1118], ["Ga", 0.6667, 0.3333, 0.1118], ["Ga", 0.8333, 0.6667, 0.1118], ["Ga", 0.8333, 0.1667, 0.1118], ["N", 0.1667, 0.6667, 0.1256], ["N", 0.3333, 1.0, 0.1256], ["N", 0.1667, 0.1667, 0.1256], ["N", 0.3333, 0.5, 0.1256], ["N", 0.5, 0.8333, 0.1256], ["N", 0.5, 0.3333, 0.1256], ["N", 0.6667, 0.6667, 0.1256], ["N", 0.8333, 1.0, 0.1256], ["N", 0.6667, 0.1667, 0.1256], ["N", 0.8333, 0.5, 0.1256], ["N", 0.0, 0.8333, 0.1256], ["N", 1.0, 0.3333, 0.1256], ["Ga", 0.1667, 0.6667, 0.1677], ["Ga", 0.3333, 1.0, 0.1677], ["Ga", 0.1667, 0.1667, 0.1677], ["Ga", 0.3333, 0.5, 0.1677], ["Ga", 0.5, 0.8333, 0.1677], ["Ga", 0.5, 0.3333, 0.1677], ["Ga", 0.6667, 0.6667, 0.1677], ["Ga", 0.8333, 1.0, 0.1677], ["Ga", 0.6667, 0.1667, 0.1677], ["Ga", 0.8333, 0.5, 0.1677], ["Ga", 0.0, 0.8333, 0.1677], ["Ga", 1.0, 0.3333, 0.1677], ["N", 0.0, 0.5, 0.1815], ["N", 0.1667, 0.8333, 0.1815], ["N", 0.0, 0.0, 0.1815], ["N", 0.1667, 0.3333, 0.1815], ["N", 0.3333, 0.6667, 0.1815], ["N", 0.3333, 0.1667, 0.1815], ["N", 0.5, 0.5, 0.1815], ["N", 0.6667, 0.8333, 0.1815], ["N", 0.5, 0.0, 0.1815], ["N", 0.6667, 0.3333, 0.1815], ["N", 0.8333, 0.6667, 0.1815], ["N", 0.8333, 0.1667, 0.1815], ["Ga", 0.0, 0.5, 0.2237], ["Ga", 0.1667, 0.8333, 0.2237], ["Ga", 0.0, 0.0, 0.2237], ["Ga", 0.1667, 0.3333, 0.2237], ["Ga", 0.3333, 0.6667, 0.2237], ["Ga", 0.3333, 0.1667, 0.2237], ["Ga", 0.5, 0.5, 0.2237], ["Ga", 0.6667, 0.8333, 0.2237], ["Ga", 0.5, 0.0, 0.2237], ["Ga", 0.6667, 0.3333, 0.2237], ["Ga", 0.8333, 0.6667, 0.2237], ["Ga", 0.8333, 0.1667, 0.2237], ["N", 0.1667, 0.6667, 0.2374], ["N", 0.3333, 1.0, 0.2374], ["N", 0.1667, 0.1667, 0.2374], ["N", 0.3333, 0.5, 0.2374], ["N", 0.5, 0.8333, 0.2374], ["N", 0.5, 0.3333, 0.2374], ["N", 0.6667, 0.6667, 0.2374], ["N", 0.8333, 1.0, 0.2374], ["N", 0.6667, 0.1667, 0.2374], ["N", 0.8333, 0.5, 0.2374], ["N", 0.0, 0.8333, 0.2374], ["N", 1.0, 0.3333, 0.2374], ["H", 0.3333, 1.0, 0.2594], ["H", 0.1667, 0.1667, 0.2594], ["H", 0.3333, 0.5, 0.2594], ["H", 0.5, 0.8333, 0.2594], ["H", 0.6667, 0.6667, 0.2594], ["H", 0.6667, 0.1667, 0.2594], ["H", 0.8333, 0.5, 0.2594], ["H", 0.0, 0.8333, 0.2594], ["H", 1.0, 0.3333, 0.2594], ["O", 0.1692, 0.6396, 0.7814], ["O", 0.0705, 0.4088, 0.7424], ["Sn", 0.3603, 0.0342, 0.6683], ["Ta", 0.3288, 0.4935, 0.934], ["Ta", 0.2024, 0.6062, 0.7427], ["O", 0.4395, 0.6552, 0.9082], ["O", 0.3408, 0.8567, 0.9122], ["O", 0.8385, 0.3631, 0.6885], ["O", 0.6705, 0.427, 0.7456], ["O", 0.3733, 0.3354, 0.8244], ["O", 0.162, 0.4583, 0.914], ["O", 0.9939, 0.215, 0.8549], ["O", 0.339, 0.3344, 0.7539], ["O", 0.8674, 0.1728, 0.9616], ["O", 0.3699, 0.1814, 0.961], ["Ta", 0.8498, 0.7228, 0.8386], ["O", 0.8302, 0.1258, 0.6957], ["O", 0.0092, 0.1325, 0.755], ["Sn", 0.5725, 0.3788, 0.8272], ["O", 0.2082, 0.9345, 0.7989], ["O", 0.0004, 0.545, 0.6432], ["O", 0.1699, 0.0224, 0.7335], ["O", 0.4131, 0.5176, 0.696], ["Sn", 0.6167, 0.8448, 0.8154], ["Sn", 0.9903, 0.3325, 0.7038], ["O", 0.1633, 0.3423, 0.6444], ["O", 0.9061, 0.6628, 0.8033], ["O", 0.9252, 0.7684, 0.7538], ["O", 0.4813, 0.185, 0.9132], ["Sn", 0.6563, 0.2704, 0.7699], ["Sn", 0.5021, 0.6727, 0.6654], ["O", 0.4678, 0.1308, 0.7806], ["O", 0.008, 0.6819, 0.9133], ["Sn", 0.1592, 0.6897, 0.6684], ["O", 0.9773, 0.4691, 0.9609], ["O", 0.3637, 0.7528, 0.7214], ["Ta", 0.1761, 0.1897, 0.7349], ["O", 0.4391, 0.6413, 0.8179], ["Sn", 0.4948, 0.8349, 0.9329], ["O", 0.3577, 0.2558, 0.7025], ["Ta", 0.5154, 0.3469, 0.9321], ["O", 0.366, 0.5913, 0.7586], ["Sn", 0.7427, 0.6295, 0.7723], ["O", 0.8709, 0.3633, 0.9128], ["O", 0.8639, 0.6732, 0.9599], ["O", 0.9847, 0.0, 0.6443], ["Sn", 0.821, 0.9935, 0.9377], ["O", 0.9666, 0.6645, 0.6875], ["Ta", 0.8078, 0.5144, 0.6674], ["O", 0.2187, 0.8542, 0.6405], ["Sn", 0.3432, 0.0159, 0.9355], ["O", 0.3724, 0.3735, 0.9134], ["O", 0.7936, 0.113, 0.6423], ["Sn", 0.6912, 0.1734, 0.6695], ["O", 0.7803, 0.0397, 0.8101], ["O", 0.2924, 0.9365, 0.854], ["O", 0.5634, 0.4904, 0.791], ["O", 0.8664, 0.8895, 0.8512], ["Sn", 0.8475, 0.5113, 0.9336], ["O", 0.7938, 0.627, 0.6398], ["O", 0.4751, 0.9751, 0.9606], ["O", 0.62, 0.6301, 0.7388], ["Ta", 0.1812, 0.2945, 0.8429], ["Sn", 0.5325, 0.7515, 0.7339], ["O", 0.6482, 0.8839, 0.7641], ["Sn", 0.4001, 0.6569, 0.8629], ["O", 0.5106, 0.0338, 0.6429], ["O", 0.6195, 0.8223, 0.6944], ["O", 0.5837, 0.8218, 0.8578], ["O", 0.1744, 0.9557, 0.9079], ["Sn", 0.3036, 0.334, 0.6682], ["O", 0.7764, 0.2087, 0.7518], ["Ta", 0.3927, 0.0203, 0.8166], ["O", 0.6569, 0.4859, 0.6891], ["Sn", 0.8201, 0.0743, 0.7697], ["O", 0.4686, 0.474, 0.9608], ["O", 0.6929, 0.5554, 0.8498], ["O", 0.1396, 0.5458, 0.6974], ["O", 0.9107, 0.9053, 0.7021], ["O", 0.4755, 0.9151, 0.8116], ["Sn", 0.3687, 0.4694, 0.7918], ["O", 0.1742, 0.8802, 0.9619], ["O", 0.9715, 0.9749, 0.9614], ["O", 0.3632, 0.6626, 0.9596], ["Sn", 0.0831, 0.7605, 0.7797], ["O", 0.6663, 0.9746, 0.9135], ["Sn", 0.0334, 0.8333, 0.7144], ["O", 0.7049, 0.337, 0.6427], ["O", 0.7452, 0.7605, 0.8047], ["O", 0.8935, 0.8978, 0.909], ["O", 0.6738, 0.4814, 0.9129], ["O", 0.011, 0.7481, 0.8578], ["Ta", 0.995, 0.3306, 0.9329], ["O", 0.2207, 0.8779, 0.6926], ["O", 0.5288, 0.1334, 0.694], ["O", 0.1694, 0.3515, 0.8045], ["Sn", 0.0086, 0.8423, 0.9353], ["O", 0.6579, 0.8421, 0.9612], ["O", 0.9725, 0.1633, 0.9133], ["Ta", 0.182, 0.8045, 0.8804], ["O", 0.2316, 0.6757, 0.8681], ["O", 0.4702, 0.4977, 0.6431], ["Sn", 0.9777, 0.0504, 0.8772], ["O", 0.6705, 0.8163, 0.6425], ["O", 0.5074, 0.1833, 0.8383], ["Sn", 0.8316, 0.967, 0.6708], ["O", 0.73, 0.386, 0.804], ["O", 0.3377, 0.6811, 0.647], ["O", 0.1687, 0.129, 0.8601], ["O", 0.671, 0.3718, 0.9608], ["O", 0.1164, 0.7284, 0.7376], ["O", 0.1694, 0.3656, 0.9611], ["Sn", 0.517, 0.4319, 0.7215], ["O", 0.2839, 0.4531, 0.8645], ["O", 0.1284, 0.2561, 0.7003], ["O", 0.3273, 0.1753, 0.6457]]}, "structure_after_r2scan": {"lattice_angstrom": [[9.567, 5.524, 0.0], [-9.567, 5.524, 0.0], [0.0, 0.0, 46.448]], "sites_fractional": [["Ga", 0.9992, 0.503, 0.6043], ["Ga", 0.1696, 0.8351, 0.6026], ["Ga", 0.9979, 0.0001, 0.6056], ["Ga", 0.165, 0.334, 0.6052], ["Ga", 0.3326, 0.6679, 0.6052], ["Ga", 0.3314, 0.1669, 0.6043], ["Ga", 0.4986, 0.4999, 0.6032], ["Ga", 0.6691, 0.8335, 0.6027], ["Ga", 0.5007, 0.0023, 0.6035], ["Ga", 0.6703, 0.3331, 0.6032], ["Ga", 0.831, 0.6649, 0.602], ["Ga", 0.8298, 0.1608, 0.6038], ["N", 0.1684, 0.6665, 0.5901], ["N", 0.3352, 0.0044, 0.5897], ["N", 0.1658, 0.1672, 0.5909], ["N", 0.3313, 0.5015, 0.5904], ["N", 0.4997, 0.8337, 0.5911], ["N", 0.5008, 0.333, 0.5912], ["N", 0.6637, 0.6651, 0.5892], ["N", 0.8336, 0.9983, 0.5893], ["N", 0.6671, 0.1664, 0.5894], ["N", 0.8337, 0.4993, 0.5889], ["N", 0.0005, 0.8337, 0.5908], ["N", 0.9971, 0.3327, 0.5917], ["Ga", 0.1671, 0.6662, 0.5482], ["Ga", 0.334, 0.0012, 0.548], ["Ga", 0.1663, 0.1667, 0.5488], ["Ga", 0.3326, 0.5004, 0.5485], ["Ga", 0.4996, 0.8331, 0.5485], ["Ga", 0.5001, 0.3332, 0.5485], ["Ga", 0.666, 0.6663, 0.5476], ["Ga", 0.8338, 0.9999, 0.5479], ["Ga", 0.667, 0.1667, 0.5479], ["Ga", 0.8337, 0.4997, 0.5477], ["Ga", 0.0001, 0.834, 0.5485], ["Ga", 0.9997, 0.3333, 0.549], ["N", 0.0, 0.5, 0.5344], ["N", 0.1667, 0.8333, 0.5344], ["N", 0.0, 0.0, 0.5344], ["N", 0.1667, 0.3333, 0.5344], ["N", 0.3333, 0.6667, 0.5344], ["N", 0.3333, 0.1667, 0.5344], ["N", 0.5, 0.5, 0.5344], ["N", 0.6667, 0.8333, 0.5344], ["N", 0.5, 0.0, 0.5344], ["N", 0.6667, 0.3333, 0.5344], ["N", 0.8333, 0.6667, 0.5344], ["N", 0.8333, 0.1667, 0.5344], ["Ga", 0.0, 0.5, 0.4922], ["Ga", 0.1667, 0.8333, 0.4922], ["Ga", 0.0, 0.0, 0.4922], ["Ga", 0.1667, 0.3333, 0.4922], ["Ga", 0.3333, 0.6667, 0.4922], ["Ga", 0.3333, 0.1667, 0.4922], ["Ga", 0.5, 0.5, 0.4922], ["Ga", 0.6667, 0.8333, 0.4922], ["Ga", 0.5, 0.0, 0.4922], ["Ga", 0.6667, 0.3333, 0.4922], ["Ga", 0.8333, 0.6667, 0.4922], ["Ga", 0.8333, 0.1667, 0.4922], ["N", 0.1667, 0.6667, 0.4785], ["N", 0.3333, 1.0, 0.4785], ["N", 0.1667, 0.1667, 0.4785], ["N", 0.3333, 0.5, 0.4785], ["N", 0.5, 0.8333, 0.4785], ["N", 0.5, 0.3333, 0.4785], ["N", 0.6667, 0.6667, 0.4785], ["N", 0.8333, 1.0, 0.4785], ["N", 0.6667, 0.1667, 0.4785], ["N", 0.8333, 0.5, 0.4785], ["N", 0.0, 0.8333, 0.4785], ["N", 1.0, 0.3333, 0.4785], ["Ga", 0.1667, 0.6667, 0.4363], ["Ga", 0.3333, 1.0, 0.4363], ["Ga", 0.1667, 0.1667, 0.4363], ["Ga", 0.3333, 0.5, 0.4363], ["Ga", 0.5, 0.8333, 0.4363], ["Ga", 0.5, 0.3333, 0.4363], ["Ga", 0.6667, 0.6667, 0.4363], ["Ga", 0.8333, 1.0, 0.4363], ["Ga", 0.6667, 0.1667, 0.4363], ["Ga", 0.8333, 0.5, 0.4363], ["Ga", 0.0, 0.8333, 0.4363], ["Ga", 1.0, 0.3333, 0.4363], ["N", 0.0, 0.5, 0.4225], ["N", 0.1667, 0.8333, 0.4225], ["N", 0.0, 0.0, 0.4225], ["N", 0.1667, 0.3333, 0.4225], ["N", 0.3333, 0.6667, 0.4225], ["N", 0.3333, 0.1667, 0.4225], ["N", 0.5, 0.5, 0.4225], ["N", 0.6667, 0.8333, 0.4225], ["N", 0.5, 0.0, 0.4225], ["N", 0.6667, 0.3333, 0.4225], ["N", 0.8333, 0.6667, 0.4225], ["N", 0.8333, 0.1667, 0.4225], ["Ga", 0.0, 0.5, 0.3804], ["Ga", 0.1667, 0.8333, 0.3804], ["Ga", 0.0, 0.0, 0.3804], ["Ga", 0.1667, 0.3333, 0.3804], ["Ga", 0.3333, 0.6667, 0.3804], ["Ga", 0.3333, 0.1667, 0.3804], ["Ga", 0.5, 0.5, 0.3804], ["Ga", 0.6667, 0.8333, 0.3804], ["Ga", 0.5, 0.0, 0.3804], ["Ga", 0.6667, 0.3333, 0.3804], ["Ga", 0.8333, 0.6667, 0.3804], ["Ga", 0.8333, 0.1667, 0.3804], ["N", 0.1667, 0.6667, 0.3666], ["N", 0.3333, 1.0, 0.3666], ["N", 0.1667, 0.1667, 0.3666], ["N", 0.3333, 0.5, 0.3666], ["N", 0.5, 0.8333, 0.3666], ["N", 0.5, 0.3333, 0.3666], ["N", 0.6667, 0.6667, 0.3666], ["N", 0.8333, 1.0, 0.3666], ["N", 0.6667, 0.1667, 0.3666], ["N", 0.8333, 0.5, 0.3666], ["N", 0.0, 0.8333, 0.3666], ["N", 1.0, 0.3333, 0.3666], ["H", 0.3333, 1.0, 0.3447], ["H", 0.1667, 0.1667, 0.3447], ["H", 0.3333, 0.5, 0.3447], ["H", 0.5, 0.8333, 0.3447], ["H", 0.6667, 0.6667, 0.3447], ["H", 0.6667, 0.1667, 0.3447], ["H", 0.8333, 0.5, 0.3447], ["H", 0.0, 0.8333, 0.3447], ["H", 1.0, 0.3333, 0.3447], ["Ga", 0.9992, 0.497, 0.0001], ["Ga", 0.1683, 0.8374, 0.0007], ["Ga", 0.9978, 0.9972, 0.0007], ["Ga", 0.1667, 0.3344, 0.0007], ["Ga", 0.336, 0.6657, 0.9994], ["Ga", 0.3368, 0.168, 0.0001], ["Ga", 0.4978, 0.497, 0.0002], ["Ga", 0.6648, 0.8315, 0.0008], ["Ga", 0.4985, 0.9974, 0.0], ["Ga", 0.6669, 0.3357, 0.9999], ["Ga", 0.8358, 0.6659, 0.9999], ["Ga", 0.8359, 0.1671, 0.0008], ["N", 0.168, 0.6672, 0.0122], ["N", 0.3354, 0.0016, 0.0145], ["N", 0.1669, 0.166, 0.0128], ["N", 0.3335, 0.5001, 0.0144], ["N", 0.4989, 0.8321, 0.0143], ["N", 0.5009, 0.3339, 0.0146], ["N", 0.6671, 0.6644, 0.0129], ["N", 0.832, 0.9987, 0.0144], ["N", 0.6668, 0.1667, 0.0125], ["N", 0.8349, 0.5001, 0.0141], ["N", 0.9998, 0.8324, 0.0145], ["N", 0.0007, 0.333, 0.0148], ["Ga", 0.1671, 0.6667, 0.0552], ["Ga", 0.3339, 0.0005, 0.056], ["Ga", 0.167, 0.1667, 0.0554], ["Ga", 0.3336, 0.5003, 0.056], ["Ga", 0.4996, 0.8332, 0.0559], ["Ga", 0.5003, 0.3335, 0.056], ["Ga", 0.6668, 0.6661, 0.0554], ["Ga", 0.8331, 0.9999, 0.0561], ["Ga", 0.6665, 0.1668, 0.0553], ["Ga", 0.8335, 0.5001, 0.0558], ["Ga", 0.9998, 0.833, 0.0561], ["Ga", 0.0002, 0.3335, 0.0562], ["N", 0.0, 0.5, 0.0697], ["N", 0.1667, 0.8333, 0.0697], ["N", 0.0, 0.0, 0.0697], ["N", 0.1667, 0.3333, 0.0697], ["N", 0.3333, 0.6667, 0.0697], ["N", 0.3333, 0.1667, 0.0697], ["N", 0.5, 0.5, 0.0697], ["N", 0.6667, 0.8333, 0.0697], ["N", 0.5, 0.0, 0.0697], ["N", 0.6667, 0.3333, 0.0697], ["N", 0.8333, 0.6667, 0.0697], ["N", 0.8333, 0.1667, 0.0697], ["Ga", 0.0, 0.5, 0.1118], ["Ga", 0.1667, 0.8333, 0.1118], ["Ga", 0.0, 0.0, 0.1118], ["Ga", 0.1667, 0.3333, 0.1118], ["Ga", 0.3333, 0.6667, 0.1118], ["Ga", 0.3333, 0.1667, 0.1118], ["Ga", 0.5, 0.5, 0.1118], ["Ga", 0.6667, 0.8333, 0.1118], ["Ga", 0.5, 0.0, 0.1118], ["Ga", 0.6667, 0.3333, 0.1118], ["Ga", 0.8333, 0.6667, 0.1118], ["Ga", 0.8333, 0.1667, 0.1118], ["N", 0.1667, 0.6667, 0.1256], ["N", 0.3333, 1.0, 0.1256], ["N", 0.1667, 0.1667, 0.1256], ["N", 0.3333, 0.5, 0.1256], ["N", 0.5, 0.8333, 0.1256], ["N", 0.5, 0.3333, 0.1256], ["N", 0.6667, 0.6667, 0.1256], ["N", 0.8333, 1.0, 0.1256], ["N", 0.6667, 0.1667, 0.1256], ["N", 0.8333, 0.5, 0.1256], ["N", 0.0, 0.8333, 0.1256], ["N", 1.0, 0.3333, 0.1256], ["Ga", 0.1667, 0.6667, 0.1677], ["Ga", 0.3333, 1.0, 0.1677], ["Ga", 0.1667, 0.1667, 0.1677], ["Ga", 0.3333, 0.5, 0.1677], ["Ga", 0.5, 0.8333, 0.1677], ["Ga", 0.5, 0.3333, 0.1677], ["Ga", 0.6667, 0.6667, 0.1677], ["Ga", 0.8333, 1.0, 0.1677], ["Ga", 0.6667, 0.1667, 0.1677], ["Ga", 0.8333, 0.5, 0.1677], ["Ga", 0.0, 0.8333, 0.1677], ["Ga", 1.0, 0.3333, 0.1677], ["N", 0.0, 0.5, 0.1815], ["N", 0.1667, 0.8333, 0.1815], ["N", 0.0, 0.0, 0.1815], ["N", 0.1667, 0.3333, 0.1815], ["N", 0.3333, 0.6667, 0.1815], ["N", 0.3333, 0.1667, 0.1815], ["N", 0.5, 0.5, 0.1815], ["N", 0.6667, 0.8333, 0.1815], ["N", 0.5, 0.0, 0.1815], ["N", 0.6667, 0.3333, 0.1815], ["N", 0.8333, 0.6667, 0.1815], ["N", 0.8333, 0.1667, 0.1815], ["Ga", 0.0, 0.5, 0.2237], ["Ga", 0.1667, 0.8333, 0.2237], ["Ga", 0.0, 0.0, 0.2237], ["Ga", 0.1667, 0.3333, 0.2237], ["Ga", 0.3333, 0.6667, 0.2237], ["Ga", 0.3333, 0.1667, 0.2237], ["Ga", 0.5, 0.5, 0.2237], ["Ga", 0.6667, 0.8333, 0.2237], ["Ga", 0.5, 0.0, 0.2237], ["Ga", 0.6667, 0.3333, 0.2237], ["Ga", 0.8333, 0.6667, 0.2237], ["Ga", 0.8333, 0.1667, 0.2237], ["N", 0.1667, 0.6667, 0.2374], ["N", 0.3333, 1.0, 0.2374], ["N", 0.1667, 0.1667, 0.2374], ["N", 0.3333, 0.5, 0.2374], ["N", 0.5, 0.8333, 0.2374], ["N", 0.5, 0.3333, 0.2374], ["N", 0.6667, 0.6667, 0.2374], ["N", 0.8333, 1.0, 0.2374], ["N", 0.6667, 0.1667, 0.2374], ["N", 0.8333, 0.5, 0.2374], ["N", 0.0, 0.8333, 0.2374], ["N", 1.0, 0.3333, 0.2374], ["H", 0.3333, 1.0, 0.2594], ["H", 0.1667, 0.1667, 0.2594], ["H", 0.3333, 0.5, 0.2594], ["H", 0.5, 0.8333, 0.2594], ["H", 0.6667, 0.6667, 0.2594], ["H", 0.6667, 0.1667, 0.2594], ["H", 0.8333, 0.5, 0.2594], ["H", 0.0, 0.8333, 0.2594], ["H", 1.0, 0.3333, 0.2594], ["O", 0.165, 0.6319, 0.7818], ["O", 0.0681, 0.4022, 0.7419], ["Sn", 0.3601, 0.0301, 0.6685], ["Ta", 0.325, 0.4883, 0.9342], ["Ta", 0.2004, 0.5995, 0.7432], ["O", 0.4366, 0.6507, 0.9082], ["O", 0.3385, 0.8527, 0.9121], ["O", 0.8392, 0.3584, 0.6881], ["O", 0.6676, 0.4193, 0.7463], ["O", 0.3716, 0.3297, 0.8249], ["O", 0.1591, 0.4517, 0.9137], ["O", 0.9896, 0.2058, 0.8545], ["O", 0.3393, 0.3297, 0.7538], ["O", 0.8653, 0.1675, 0.9614], ["O", 0.3691, 0.1778, 0.9611], ["Ta", 0.8454, 0.7143, 0.8389], ["O", 0.8304, 0.1205, 0.6959], ["O", 0.0066, 0.1266, 0.7549], ["Sn", 0.5691, 0.3701, 0.8278], ["O", 0.2026, 0.9264, 0.7984], ["O", 0.0012, 0.5414, 0.6432], ["O", 0.1675, 0.0182, 0.7329], ["O", 0.4138, 0.5132, 0.6959], ["Sn", 0.6139, 0.8391, 0.8161], ["Sn", 0.9916, 0.328, 0.7031], ["O", 0.1648, 0.3394, 0.6446], ["O", 0.9006, 0.6531, 0.8033], ["O", 0.922, 0.7624, 0.7537], ["O", 0.4789, 0.181, 0.9134], ["Sn", 0.6502, 0.2614, 0.7706], ["Sn", 0.502, 0.6691, 0.6654], ["O", 0.4606, 0.1219, 0.7806], ["O", 0.0059, 0.6771, 0.9136], ["Sn", 0.1596, 0.6859, 0.6685], ["O", 0.9747, 0.4647, 0.9608], ["O", 0.3605, 0.7475, 0.7219], ["Ta", 0.1749, 0.1859, 0.735], ["O", 0.436, 0.6353, 0.818], ["Sn", 0.4922, 0.8303, 0.9331], ["O", 0.3584, 0.2514, 0.7024], ["Ta", 0.5122, 0.3429, 0.9322], ["O", 0.3635, 0.5852, 0.7589], ["Sn", 0.7391, 0.6251, 0.7725], ["O", 0.8681, 0.3591, 0.913], ["O", 0.8632, 0.6693, 0.9601], ["O", 0.9853, 0.9987, 0.6443], ["Sn", 0.8181, 0.9883, 0.9376], ["O", 0.9674, 0.6599, 0.6876], ["Ta", 0.8081, 0.5112, 0.6674], ["O", 0.2171, 0.8504, 0.6408], ["Sn", 0.3407, 0.0114, 0.9354], ["O", 0.3702, 0.37, 0.9133], ["O", 0.7949, 0.112, 0.6424], ["Sn", 0.6906, 0.1698, 0.6694], ["O", 0.7774, 0.0337, 0.8103], ["O", 0.2837, 0.9254, 0.8537], ["O", 0.562, 0.4831, 0.7914], ["O", 0.865, 0.8832, 0.8511], ["Sn", 0.8448, 0.5065, 0.9339], ["O", 0.794, 0.6241, 0.64], ["O", 0.4713, 0.9696, 0.9606], ["O", 0.6158, 0.6238, 0.7391], ["Ta", 0.177, 0.2872, 0.8426], ["Sn", 0.5298, 0.7467, 0.734], ["O", 0.6477, 0.8793, 0.7638], ["Sn", 0.3967, 0.6493, 0.8632], ["O", 0.5101, 0.0306, 0.643], ["O", 0.6169, 0.8175, 0.6947], ["O", 0.5813, 0.8132, 0.8584], ["O", 0.1708, 0.9503, 0.9078], ["Sn", 0.3053, 0.3308, 0.6682], ["O", 0.772, 0.202, 0.7525], ["Ta", 0.3861, 0.0111, 0.817], ["O", 0.6585, 0.4823, 0.6897], ["Sn", 0.8184, 0.0692, 0.7699], ["O", 0.4646, 0.4681, 0.9609], ["O", 0.6881, 0.5472, 0.8502], ["O", 0.1419, 0.5408, 0.6971], ["O", 0.9088, 0.8966, 0.7013], ["O", 0.471, 0.9075, 0.812], ["Sn", 0.3674, 0.463, 0.7922], ["O", 0.1723, 0.8779, 0.962], ["O", 0.9686, 0.9701, 0.9614], ["O", 0.361, 0.6585, 0.9596], ["Sn", 0.0775, 0.7514, 0.7798], ["O", 0.6629, 0.969, 0.9134], ["Sn", 0.0329, 0.8279, 0.7145], ["O", 0.705, 0.3342, 0.6427], ["O", 0.741, 0.7541, 0.8048], ["O", 0.8896, 0.8904, 0.909], ["O", 0.672, 0.4775, 0.9132], ["O", 0.0046, 0.7358, 0.858], ["Ta", 0.9922, 0.325, 0.9327], ["O", 0.222, 0.8743, 0.6931], ["O", 0.5288, 0.1289, 0.6941], ["O", 0.167, 0.3414, 0.8038], ["Sn", 0.0062, 0.8378, 0.9357], ["O", 0.656, 0.8389, 0.9613], ["O", 0.9694, 0.1569, 0.913], ["Ta", 0.1767, 0.7957, 0.8809], ["O", 0.2294, 0.6693, 0.8688], ["O", 0.471, 0.4948, 0.6431], ["Sn", 0.9771, 0.0431, 0.8774], ["O", 0.6707, 0.8137, 0.6426], ["O", 0.4985, 0.1735, 0.8388], ["Sn", 0.832, 0.9636, 0.6707], ["O", 0.7248, 0.3726, 0.8052], ["O", 0.3385, 0.679, 0.6471], ["O", 0.1669, 0.1222, 0.8598], ["O", 0.6692, 0.3689, 0.9609], ["O", 0.1127, 0.7205, 0.7379], ["O", 0.166, 0.3621, 0.9613], ["Sn", 0.5168, 0.4263, 0.7217], ["O", 0.2789, 0.4457, 0.8644], ["O", 0.1282, 0.2509, 0.7001], ["O", 0.3272, 0.1713, 0.6458]]}, "definitions": "The barrier for holes is the channel's valence edge less the insulator's, and that for electrons is the insulator's conduction edge less the channel's. By our own rule, the glass's valence edge passes over one filled level for every 20 anions, which in oxides usually puts it 0.2 to 0.7 eV under the highest, and with nitrogen can put it further. Its conduction edge passes over up to as many empty levels that are spread over fewer than ten atoms.", "run_times": ["r²SCAN and HSE06 on the channel's crystal (4 atoms): 11 s on 16 vCPUs (Intel Xeon).", "melt, quench and vibrations of the glass with PET-MAD, 6 runs (104 atoms): 1,802 to 2,399 s each on 4 vCPUs (AMD EPYC).", "r²SCAN relaxation of the glass in the DFT code, 6 runs (104 atoms): 273 to 554 s each on 16 vCPUs (Intel Xeon).", "levels of the glass in the DFT code, once with HSE06 and twice with dielectric-dependent PBE0, 6 runs (104 atoms): 422 to 854 s each on 16 vCPUs (Intel Xeon).", "melt and quench of the insulator on the channel with PET-MAD, 10 runs (284 atoms): 548 to 3,017 s each on 16 vCPUs (AMD EPYC, Intel Xeon).", "r²SCAN relaxation of the stack in the DFT code, 10 runs (374 atoms): 491 to 1,434 s each on 16 vCPUs (Intel Xeon)."]}